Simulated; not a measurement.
{"formula": "Y3Al", "space_group": "Immm", "property": "orbital make-up of the electronic states", "method": {"name": "r²SCAN, with Löwdin's projections of the states", "program": "our DFT code", "known_error": "In our tests on 61 crystals, our DFT code and VASP agreed within 0.05 eV on a centre and 1 point on a share nine times in ten, but another choice of orbitals often changes a share by 10 to 60% of itself, and typically moves a centre by 0.1 eV, or by 0.3 for an early metal's d and 0.7 for a metal's p."}, "notes": ["Our DFT code projects the states on free atoms' orbitals, made orthogonal by Löwdin's method, and our own script averages over energy, so counts and shares are approximate.", "A shell's centre is the mean energy of the middle 80% of its filled states, over all its element's atoms, and its marks are the means around their 10% and 90% points. Its count includes its share of the bonds, so a formally empty shell has one too.", "Energies are from the Fermi level, and states are counted down to −17 eV. A shell may have gaps between its marks, so its centre is a mean and needn't be a level. Weight in a distant band can pull a mark far out, and the centre too.", "Densities of states are of both spins, and are converged to about 5%, except beside narrow peaks and in dips. Those at the Fermi level are averaged over about 0.1 eV, so beside a steep edge they take in its tail.", "The rest of the states lies in shells that aren't named, such as most elements' outer s, or in no orbital, as between the atoms. Most metals' empty p shells aren't projected on, so their neighbours' counts and shares take in part of that weight.", "The d shell of Y is wide enough to take in part of the neighbours' states, so its weight in the filled states and at the Fermi level can be too high."], "structure": {"cell": {"a": 3.793, "b": 5.263, "c": 11.372}, "sites": [["Y", "2a", 0, 0, 0], ["Y", "4j", 0.5, 0, 0.2855], ["Al", "2c", 0.5, 0.5, 0]], "relaxed_in": "r²SCAN", "starting_structure": "a calculated one from the Alexandria database"}, "values": {"filled_shells": {"Y 4d": {"electrons_per_atom": 2.1, "centre_eV": -1.16, "lower_mark_eV": -3.2, "upper_mark_eV": -0.3}, "Al 3p": {"electrons_per_atom": 2.4, "centre_eV": -1.77, "lower_mark_eV": -3.3, "upper_mark_eV": -0.5}}, "states_at_the_fermi_level_per_eV_per_atom": 0.84, "mean_states_per_eV_per_atom_in_ranges_from_the_fermi_level": {"−1.5 to 0 eV": 0.98, "−0.3 to 0 eV": 0.77, "0 to 0.3 eV": 0.84, "0 to 1.5 eV": 1.01}, "shares_at_the_fermi_level_percent": {"Y 4d": 80, "Al 3p": 11, "the rest": 9}, "states_at_the_fermi_level_per_eV_per_atom_of_its_element": {"Y 4d": 0.89, "Al 3p": 0.37}}, "ground_state": {"method": "r²SCAN", "program": "our DFT code", "energy_above_hull_meV_per_atom": 34, "magnetic_order": "none"}, "notes_on_the_results": {"notes": ["Within 1.5 eV of the Fermi level the density of states, per eV and atom and averaged over about 0.1 eV, is highest (1.84) at the upper end of that range. Within 1.5 eV of the Fermi level it is lowest (0.60) at +0.65 eV."]}, "run_times": {"this_property": ["Our DFT code, r²SCAN single point with density of states (4 atoms, 10×10×10 k-mesh, 18×18×18 k-mesh for the density of states): 16 s on 16 vCPUs (AMD EPYC)."]}}